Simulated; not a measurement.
{"material": "PbHf₀.₂₅Ti₀.₇₅O₃/KTa₀.₇₅Nb₀.₂₅O₃ on BaHf₀.₅Ti₀.₅O₃(001)", "family": "junctions of perovskite oxides", "design": {"substrate": "BaHf0.5Ti0.5O3", "face": "001", "first": "PbHf0.25Ti0.75O3", "second": "KTa0.75Nb0.25O3"}, "junction": "PbHf₀.₂₅Ti₀.₇₅O₃/KTa₀.₇₅Nb₀.₂₅O₃ on BaHf₀.₅Ti₀.₅O₃(001)", "structure": "perovskite", "substrate": "BaHf₀.₅Ti₀.₅O₃", "face": "(001)", "method": {"program": "dft", "version": "0.2.0 for most permittivities and relaxations of superlattices", "settings": "PAW at 520 eV. Each layer is relaxed in r²SCAN as a strained bulk crystal. Its band edges are those of a dielectric-dependent hybrid, which is PBE0 with its share of exact exchange set once to the inverse of the layer's electronic permittivity in r²SCAN. r²SCAN adds the shifts from a finer k-mesh and from spin–orbit coupling. The potentials at the atoms of an r²SCAN superlattice line up the two layers, whose middles are held while the interfaces relax, and the barriers are the mean of its two interfaces'."}, "check_against_measurements": {"summary": "The barrier for holes was compared with five measured junctions (Schafranek et al., 2011; Treske et al., 2015; Baniecki et al., 2017; Kim et al., 2019; Hoffmann et al., 2026), which are too few for a verdict. Two of the five are photoemission values that their authors think 0.3 and 0.4 eV too small, and two more junctions were left out since laboratories disagree. Its mean error was 0.58 eV in a value, more than the measured values' mean size of 0.34 eV, and 0.43 eV in a change between two junctions, which beats predicting no change (0.73 eV) only through one of the five. Two barriers calculated as 1.1 eV were measured as 0.16 and 0.30 eV, and one calculated as −0.54 eV as 0.15 eV. HSE06, which hadn't been chosen beforehand, did better on the same five, with 0.37 eV in a value and 0.16 eV in a change. The barrier for electrons did worse than predicting no change, with a mean error of 1.2 eV on six junctions, whose values were derived from valence offsets and gaps, or from tunnelling fits that their authors call underestimates (Kim et al., 2017 and 2019; Cho et al., 2021). Alloys and the gaps are unchecked.", "properties": {"barrier for holes": {"bar": "missed, with too few cases, an error in a change of 0.43 eV, against a bar of 0.35 and 0.73 for predicting no change, and an error in a value of 0.58 eV, against a bar of 0.17", "least_change_taken_as_resolved": "0.75 eV"}}, "failed": {"barrier for electrons": "an error in a change of 0.83 eV, against a bar of 0.13 and 0.27 for predicting no change"}}, "warnings": "An alloy is one small ordered cell, the interfaces are undoped, and the atoms don't vibrate. Whether a layer could be grown, or would relax its strain, separate or take another structure, is untested. Each bulk layer keeps a centre of inversion, so a ferroelectric is calculated unpolarised. The superlattice's free planes can polarise. In five junctions with a titanate, barring their moves in the plane changed the r²SCAN line-up by up to 0.05 eV. Relaxed in the DFT code's r²SCAN, eleven alloys' lattice constants lay from 0.1% below to 0.8% above the interpolated ones, so an alloy's strains can be out by that much. Two B cations in equal amounts are in rock-salt order, whose gap may be far from a random alloy's. The layers share an AO plane at one interface and a BO₂ plane at the other, and the barriers are the mean of the two. Those planes leave no charge even where the cations' valences differ, so any electron gas is left out.", "definitions": "The barrier for electrons is the second layer's conduction edge less the first's, and that for holes is the first's valence edge less the second's. Of the four methods, the last is the result, and the only one that the check against measurements speaks of. The substrate only sets the lattice in the plane. Strain is positive under tension, against a lattice that in an alloy is interpolated linearly between calculated ones.", "barriers_from_the_first_layer_into_the_second_eV": {"r²SCAN": {"electrons": -0.008, "holes": 0.4}, "HSE06": {"electrons": -0.23, "holes": 0.671}, "dielectric-dependent hybrid": {"electrons": -0.017, "holes": 0.827}, "that hybrid with spin–orbit coupling": {"electrons": -0.027, "holes": 0.818}}, "calculated_alignment": "between straddling and staggered, as one barrier is under 0.1 eV", "layers": [{"material": "PbHf₀.₂₅Ti₀.₇₅O₃", "is_an_ordered_model_of_an_alloy": true, "strains_along_the_cell_vectors_in_the_plane_percent": [2.68, 2.68], "principal_strains_in_the_plane_percent": [2.68, 2.68], "strain_along_the_growth_percent": -2.0, "mean_bonds_A": {"Hf–O": 2.087, "Ti–O": 2.003}, "mean_B_O_B_angles_degrees": {"in the plane": 168.5, "across the plane": 165.7}, "electronic_permittivity_r2scan": 7.07, "share_of_exact_exchange": 0.142, "orbitals_of_the_edges_r2scan": {"valence": {"O 2p": 0.755, "Pb 6s": 0.242}, "conduction": {"Ti 3d": 0.992}}, "gap_eV": {"r²SCAN": 1.743, "HSE06": 2.603, "dielectric-dependent hybrid": 2.484, "that hybrid with spin–orbit coupling": 2.46}, "structure_before_relaxing_A": {"symbols": ["O", "O", "O", "O", "O", "O", "O", "O", "O", "O", "O", "O", "Hf", "Ti", "Ti", "Ti", "Pb", "Pb", "Pb", "Pb"], "cell": [[5.778, 0.0, 0.0], [0.0, 5.778, 0.0], [0.0, 0.0, 7.831573]], "positions": [[1.30005, 1.58895, -0.195809], [4.18905, 1.30005, 0.195809], [1.58895, 4.47795, -0.195809], [4.47795, 4.18905, 0.195809], [0.288872, 0.0, 1.957893], [2.600128, 2.889, 1.957893], [1.30005, 1.58895, 4.111595], [4.18905, 1.30005, 3.719978], [1.58895, 4.47795, 4.111595], [4.47795, 4.18905, 3.719978], [-0.288872, 0.0, 5.87368], [3.177872, 2.889, 5.87368], [0.0, 0.0, 0.0], [2.889, 2.889, 0.0], [0.0, 0.0, 3.915786], [2.889, 2.889, 3.915786], [2.889, 0.0, 1.957893], [0.0, 2.889, 1.957893], [2.889, 0.0, 5.87368], [0.0, 2.889, 5.87368]]}, "structure_after_relaxing_A": {"symbols": ["O", "O", "O", "O", "O", "O", "O", "O", "O", "O", "O", "O", "Hf", "Ti", "Ti", "Ti", "Pb", "Pb", "Pb", "Pb"], "cell": [[5.778, 0.0, 0.0], [0.0, 5.778, 0.0], [-0.021752, 8.3e-05, 7.797992]], "positions": [[1.464024, 1.48177, 7.586888], [4.291928, 1.481383, 0.211186], [1.46432, 4.2967, 7.586806], [4.292224, 4.296313, 0.211104], [0.256806, -0.000134, 2.027117], [2.658396, 2.888689, 1.970284], [1.436156, 1.446768, 4.098194], [4.320099, 1.446803, 3.699724], [1.436149, 4.33128, 4.098268], [4.320092, 4.331315, 3.699799], [5.499442, 0.000217, 5.770875], [3.097853, 2.889394, 5.827708], [-0.0, -0.0, -0.0], [2.889, 2.889, -0.0], [-0.010876, 4.2e-05, 3.898996], [2.878124, 2.889042, 3.898996], [2.927402, 0.00098, 2.000584], [-0.127853, 2.889445, 2.001384], [2.828846, -0.000897, 5.797408], [0.106101, 2.888638, 5.796608]]}}, {"material": "KTa₀.₇₅Nb₀.₂₅O₃", "is_an_ordered_model_of_an_alloy": true, "strains_along_the_cell_vectors_in_the_plane_percent": [2.36, 2.36], "principal_strains_in_the_plane_percent": [2.36, 2.36], "strain_along_the_growth_percent": -0.8, "mean_bonds_A": {"Ta–O": 2.021, "Nb–O": 2.025}, "mean_B_O_B_angles_degrees": {"in the plane": 180.0, "across the plane": 180.0}, "electronic_permittivity_r2scan": 5.2, "share_of_exact_exchange": 0.192, "orbitals_of_the_edges_r2scan": {"valence": {"O 2p": 1.0}, "conduction": {"O 2p": 0.005, "Ta 5d": 0.429, "Nb 4d": 0.564}}, "gap_eV": {"r²SCAN": 2.135, "HSE06": 3.044, "dielectric-dependent hybrid": 3.294, "that hybrid with spin–orbit coupling": 3.251}, "structure_before_relaxing_A": {"symbols": ["O", "O", "O", "O", "O", "O", "O", "O", "O", "O", "O", "O", "Ta", "Ta", "Ta", "Nb", "K", "K", "K", "K"], "cell": [[5.778, 0.0, 0.0], [0.0, 5.778, 0.0], [0.0, 0.0, 7.872234]], "positions": [[1.30005, 1.58895, -0.196812], [4.18905, 1.30005, 0.196812], [1.58895, 4.47795, -0.196812], [4.47795, 4.18905, 0.196812], [0.288891, 0.0, 1.968058], [2.600109, 2.889, 1.968058], [1.30005, 1.58895, 4.132928], [4.18905, 1.30005, 3.739305], [1.58895, 4.47795, 4.132928], [4.47795, 4.18905, 3.739305], [-0.288891, 0.0, 5.904175], [3.177891, 2.889, 5.904175], [0.0, 0.0, 0.0], [2.889, 2.889, 0.0], [0.0, 0.0, 3.936117], [2.889, 2.889, 3.936117], [2.889, 0.0, 1.968058], [0.0, 2.889, 1.968058], [2.889, 0.0, 5.904175], [0.0, 2.889, 5.904175]]}, "structure_after_relaxing_A": {"symbols": ["O", "O", "O", "O", "O", "O", "O", "O", "O", "O", "O", "O", "Ta", "Ta", "Ta", "Nb", "K", "K", "K", "K"], "cell": [[5.778, 0.0, 0.0], [0.0, 5.778, 0.0], [-1e-05, -3.6e-05, 7.918882]], "positions": [[1.445216, 1.4452, 7.918857], [4.332766, 1.445228, 3.9e-05], [1.445224, 4.332737, 7.918843], [4.332775, 4.332764, 2.5e-05], [4.5e-05, -1.2e-05, 1.977805], [2.888954, 2.88898, 1.980641], [1.441148, 1.441144, 3.959468], [4.336831, 1.441133, 3.959409], [1.441159, 4.336831, 3.959473], [4.336842, 4.33682, 3.959413], [5.777946, -2.4e-05, 5.941077], [2.889037, 2.888984, 5.93824], [0.0, -0.0, -0.0], [2.889, 2.889, -0.0], [-5e-06, -1.8e-05, 3.959441], [2.888995, 2.888982, 3.959441], [2.888993, -3e-05, 1.983485], [6e-06, 2.888987, 1.983484], [2.888998, -6e-06, 5.935397], [-1.6e-05, 2.888977, 5.935397]]}}], "superlattice": {"thicknesses_A": {"KTa₀.₇₅Nb₀.₂₅O₃": 21.8, "PbHf₀.₂₅Ti₀.₇₅O₃": 25.3}, "atoms_held": [1, 3, 6, 8, 11, 14, 17, 20, 23, 26, 29, 31, 34, 36, 39, 42, 45, 48, 51, 53, 56, 59, 63, 66, 70, 73, 76, 79, 82, 85, 89, 92, 95, 98, 102, 105, 108, 111, 115, 118], "structure_before_relaxing_A": {"symbols": ["O", "O", "O", "O", "O", "O", "O", "O", "O", "O", "O", "O", "O", "O", "O", "O", "O", "O", "O", "O", "O", "O", "O", "O", "O", "O", "O", "O", "O", "O", "O", "O", "O", "Ta", "Ta", "Ta", "Ta", "Ta", "Ta", "Ta", "Ta", "Nb", "Nb", "Nb", "K", "K", "K", "K", "K", "K", "K", "K", "K", "K", "K", "O", "O", "O", "O", "O", "O", "O", "O", "O", "O", "O", "O", "O", "O", "O", "O", "O", "O", "O", "O", "O", "O", "O", "O", "O", "O", "O", "O", "O", "O", "O", "O", "O", "O", "O", "O", "O", "O", "O", "Hf", "Hf", "Hf", "Ti", "Ti", "Ti", "Ti", "Ti", "Ti", "Ti", "Ti", "Ti", "Ti", "Pb", "Pb", "Pb", "Pb", "Pb", "Pb", "Pb", "Pb", "Pb", "Pb", "Pb", "Pb", "Pb"], "cell": [[5.778, 0.0, 0.0], [0.0, 5.778, 0.0], [-0.070722, 0.000171, 47.1204]], "positions": [[1.374504, 1.445407, 47.120375], [1.445216, 1.4452, 7.918857], [1.445206, 1.445164, 15.837739], [4.332756, 1.445192, 7.918921], [4.332746, 1.445156, 15.837803], [1.374512, 4.332944, 47.120361], [1.445224, 4.332737, 7.918843], [1.445214, 4.332701, 15.837725], [4.332765, 4.332728, 7.918907], [4.332755, 4.332692, 15.837789], [4.5e-05, 5.777988, 1.977805], [3.5e-05, 5.777952, 9.896687], [2.5e-05, 5.777916, 17.815569], [2.888954, 2.88898, 1.980641], [2.888944, 2.888944, 9.899523], [2.888934, 2.888908, 17.818405], [1.441148, 1.441144, 3.959468], [1.441138, 1.441108, 11.87835], [1.441128, 1.441072, 19.797232], [4.336831, 1.441133, 3.959409], [4.336821, 1.441097, 11.878291], [4.336811, 1.441061, 19.797173], [1.441159, 4.336831, 3.959473], [1.441149, 4.336795, 11.878355], [1.441139, 4.336759, 19.797237], [4.336842, 4.33682, 3.959413], [4.336832, 4.336784, 11.878295], [4.336822, 4.336748, 19.797177], [-5.4e-05, 5.777976, 5.941077], [-6.4e-05, 5.77794, 13.859959], [2.889037, 2.888984, 5.93824], [2.889027, 2.888948, 13.857122], [2.889017, 2.888912, 21.776004], [-0.0, -0.0, 0.0], [-1e-05, 5.777964, 7.918882], [-2e-05, 5.777928, 15.837764], [2.88899, 2.888964, 7.918882], [2.88898, 2.888928, 15.837764], [-5e-06, 5.777982, 3.959441], [-1.5e-05, 5.777946, 11.878323], [-2.5e-05, 5.77791, 19.797205], [2.888995, 2.888982, 3.959441], [2.888985, 2.888946, 11.878323], [2.888975, 2.88891, 19.797205], [2.888993, 5.77797, 1.983485], [2.888983, 5.777934, 9.902367], [2.888973, 5.777898, 17.821249], [6e-06, 2.888987, 1.983484], [-4e-06, 2.888951, 9.902366], [-1.4e-05, 2.888915, 17.821248], [2.888998, 5.777994, 5.935397], [2.888988, 5.777958, 13.854279], [-1.6e-05, 2.888977, 5.935397], [-2.6e-05, 2.888941, 13.854279], [-3.6e-05, 2.888905, 21.773161], [1.48031, 1.481609, 23.515319], [1.458558, 1.481692, 31.313311], [1.436806, 1.481775, 39.111303], [4.286462, 1.481305, 23.937609], [4.26471, 1.481388, 31.735601], [4.242958, 1.481471, 39.533593], [4.291928, 1.481383, 0.211186], [1.480606, 4.296539, 23.515237], [1.458854, 4.296622, 31.313229], [1.437102, 4.296705, 39.111221], [4.286758, 4.296235, 23.937527], [4.265006, 4.296318, 31.735519], [4.243254, 4.296401, 39.533511], [4.292224, 4.296313, 0.211104], [0.25134, 5.777788, 25.75354], [0.229588, 5.777871, 33.551532], [0.207836, 5.777954, 41.349524], [2.65293, 2.888611, 25.696707], [2.631178, 2.888694, 33.494699], [2.609426, 2.888777, 41.292691], [1.43069, 1.44669, 27.824617], [1.408938, 1.446773, 35.622609], [1.387186, 1.446856, 43.420601], [4.314633, 1.446725, 27.426147], [4.292881, 1.446808, 35.224139], [4.271129, 1.446891, 43.022131], [1.430683, 4.331202, 27.824691], [1.408931, 4.331285, 35.622683], [1.387179, 4.331368, 43.420675], [4.314626, 4.331237, 27.426222], [4.292874, 4.33132, 35.224214], [4.271122, 4.331403, 43.022206], [5.515728, 5.778056, 21.699306], [5.493976, 0.000139, 29.497298], [5.472224, 0.000222, 37.29529], [5.450472, 0.000305, 45.093282], [3.092387, 2.889316, 29.554131], [3.070635, 2.889399, 37.352123], [3.048883, 2.889482, 45.150115], [-0.005466, 5.777922, 23.726423], [-0.027218, 5.778005, 31.524415], [-0.04897, 5.778088, 39.322407], [2.883534, 2.888922, 23.726423], [2.861782, 2.889005, 31.524415], [2.84003, 2.889088, 39.322407], [2.889, 2.889, -0.0], [-0.016342, 5.777964, 27.625419], [-0.038094, 5.778047, 35.423411], [-0.059846, 5.77813, 43.221403], [2.872658, 2.888964, 27.625419], [2.850906, 2.889047, 35.423411], [2.829154, 2.88913, 43.221403], [2.921936, 0.000902, 25.727007], [2.900184, 0.000985, 33.524999], [2.878432, 0.001068, 41.322991], [5.644681, 2.889367, 25.727807], [5.622929, 2.88945, 33.525799], [5.601177, 2.889533, 41.323791], [2.845132, 5.776942, 21.725839], [2.82338, 5.777025, 29.523831], [2.801628, 5.777108, 37.321823], [2.779876, 5.777191, 45.119815], [0.100635, 2.88856, 29.523031], [0.078883, 2.888643, 37.321023], [0.057131, 2.888726, 45.119015]]}, "structure_after_relaxing_A": {"symbols": ["O", "O", "O", "O", "O", "O", "O", "O", "O", "O", "O", "O", "O", "O", "O", "O", "O", "O", "O", "O", "O", "O", "O", "O", "O", "O", "O", "O", "O", "O", "O", "O", "O", "Ta", "Ta", "Ta", "Ta", "Ta", "Ta", "Ta", "Ta", "Nb", "Nb", "Nb", "K", "K", "K", "K", "K", "K", "K", "K", "K", "K", "K", "O", "O", "O", "O", "O", "O", "O", "O", "O", "O", "O", "O", "O", "O", "O", "O", "O", "O", "O", "O", "O", "O", "O", "O", "O", "O", "O", "O", "O", "O", "O", "O", "O", "O", "O", "O", "O", "O", "O", "Hf", "Hf", "Hf", "Ti", "Ti", "Ti", "Ti", "Ti", "Ti", "Ti", "Ti", "Ti", "Ti", "Pb", "Pb", "Pb", "Pb", "Pb", "Pb", "Pb", "Pb", "Pb", "Pb", "Pb", "Pb", "Pb"], "cell": [[5.778, 0.0, 0.0], [0.0, 5.778, 0.0], [-0.070722, 0.000171, 47.1204]], "positions": [[1.383673, 1.51597, 47.071724], [1.445216, 1.4452, 7.918857], [1.427722, 1.41992, 15.827721], [4.332756, 1.445192, 7.918921], [4.316142, 1.467517, 15.827387], [1.352791, 4.416987, 47.067264], [1.445224, 4.332737, 7.918843], [1.427007, 4.357284, 15.82593], [4.332765, 4.332728, 7.918907], [4.316789, 4.307001, 15.826607], [0.051815, 5.815676, 1.992827], [3.5e-05, 5.777952, 9.896687], [-0.046415, 5.776963, 17.785956], [2.894215, 2.889806, 1.976667], [2.888944, 2.888944, 9.899523], [2.84625, 2.890963, 17.794728], [1.471366, 1.463413, 3.96919], [1.441138, 1.441108, 11.87835], [1.434859, 1.424752, 19.766135], [4.365953, 1.411595, 3.964103], [4.336821, 1.441097, 11.878291], [4.323897, 1.464248, 19.740548], [1.466946, 4.308903, 3.960182], [1.441149, 4.336795, 11.878355], [1.433952, 4.372144, 19.780692], [4.372901, 4.363608, 3.950065], [4.336832, 4.336784, 11.878295], [4.308265, 4.311896, 19.750033], [0.026228, 5.777181, 5.943777], [-6.4e-05, 5.77794, 13.859959], [2.908833, 2.891623, 5.941952], [2.889027, 2.888948, 13.857122], [2.912632, 2.976768, 21.729454], [-0.004272, -0.128275, 0.057503], [-1e-05, 5.777964, 7.918882], [0.153334, 5.777391, 15.820262], [2.88899, 2.888964, 7.918882], [3.042187, 2.886947, 15.831814], [-0.160512, 5.776247, 3.981891], [-1.5e-05, 5.777946, 11.878323], [0.175092, 5.777178, 19.743551], [2.713759, 2.881474, 3.93418], [2.888985, 2.888946, 11.878323], [3.068526, 2.848206, 19.771081], [2.847424, 5.725252, 1.985133], [2.888983, 5.777934, 9.902367], [2.979195, 5.763192, 17.785471], [-0.050329, 2.857388, 1.980908], [-4e-06, 2.888951, 9.902366], [0.095689, 2.892165, 17.787683], [2.848493, 5.775517, 5.952601], [2.888988, 5.777958, 13.854279], [-0.046921, 2.889059, 5.951312], [-2.6e-05, 2.888941, 13.854279], [0.054023, 2.870801, 21.766363], [1.527628, 1.490465, 23.660823], [1.458558, 1.481692, 31.313311], [1.378908, 1.562966, 39.182636], [4.329356, 1.538551, 23.80256], [4.26471, 1.481388, 31.735601], [4.226047, 1.513905, 39.436256], [4.319001, 1.490427, 0.015471], [1.565539, 4.386816, 23.691961], [1.458854, 4.296622, 31.313229], [1.439142, 4.364662, 39.151252], [4.296644, 4.368564, 23.741033], [4.265006, 4.296318, 31.735519], [4.205718, 4.343927, 39.479726], [4.353778, 4.40767, 1.4e-05], [0.226164, 5.823403, 25.749115], [0.229588, 5.777871, 33.551532], [0.047828, 5.94307, 41.375702], [2.931437, 2.975612, 25.693186], [2.631178, 2.888694, 33.494699], [2.654491, 3.01497, 41.3176], [1.511003, 1.493464, 27.762367], [1.408938, 1.446773, 35.622609], [1.366118, 1.579028, 43.318065], [4.412202, 1.482679, 27.529855], [4.292881, 1.446808, 35.224139], [4.263848, 1.548854, 43.208783], [1.571634, 4.328638, 27.723284], [1.408931, 4.331285, 35.622683], [1.34501, 4.443537, 43.325069], [4.438471, 4.348236, 27.534445], [4.292874, 4.33132, 35.224214], [4.259045, 4.442515, 43.19385], [5.666073, 5.78853, 21.666921], [5.740769, 0.014654, 29.488225], [5.472224, 0.000222, 37.29529], [5.657484, 0.172045, 45.185684], [3.147253, 2.91116, 29.569951], [3.070635, 2.889399, 37.352123], [2.851821, 3.027731, 45.196705], [-0.015948, 5.758784, 23.714197], [-0.027218, 5.778005, 31.524415], [-0.045575, 5.723279, 39.326559], [2.831404, 2.749964, 23.733798], [2.861782, 2.889005, 31.524415], [2.925125, 2.810075, 39.298404], [2.916353, 2.667759, 0.053139], [-0.221463, 5.78415, 27.602082], [-0.038094, 5.778047, 35.423411], [-0.055662, 5.596698, 43.260537], [2.711583, 2.831884, 27.670898], [2.850906, 2.889047, 35.423411], [2.869366, 2.679357, 43.261022], [2.666172, -0.289878, 25.701341], [2.900184, 0.000985, 33.524999], [2.887687, -0.369675, 41.319033], [5.418472, 2.821939, 25.691655], [5.622929, 2.88945, 33.525799], [5.904517, 2.616898, 41.357844], [2.981318, 5.469921, 21.917288], [2.600188, 5.703825, 29.550412], [2.801628, 5.777108, 37.321823], [2.838173, 5.408638, 45.200574], [-0.177805, 2.862688, 29.496602], [0.078883, 2.888643, 37.321023], [0.041515, 2.608182, 45.179457]]}}, "run_times": ["r²SCAN relaxation of a strained layer in the DFT code, 4 runs (20 atoms): 51 to 84 s each on 16 vCPUs (Intel Xeon).", "r²SCAN bands and permittivity of a strained layer in the DFT code, 2 runs (20 atoms): 112 to 303 s each on 16 vCPUs (Intel Xeon).", "r²SCAN, HSE06, dielectric-dependent hybrid and spin–orbit levels of a strained layer in the DFT code, 2 runs (20 atoms): 155 to 383 s each on 16 vCPUs (Intel Xeon).", "r²SCAN relaxation of the superlattice (120 atoms): 492 s on 16 vCPUs (Intel Xeon)."]}